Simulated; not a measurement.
{"formula": "La2O2Se", "space_group": "P-3m1", "property": "point defect", "of": {"defect": "interstitial Se"}, "method": {"name": "DD-RSH-CAM supercell at one k-point, with the atoms held where r²SCAN left them after a search in PBEsol, and corrected for its size", "program": "VASP 6.6.1, with our DFT code for the band gap and the permittivities, and pydefect 0.10.1 for the correction", "known_error": "This sort of defect wasn't checked systematically, but donors' levels deeper than 0.1 eV were 0.4 eV from measured ones on average, and anion vacancies' 0.2 eV."}, "notes": ["Charges from +2 to −2 were calculated, in a supercell of 50 atoms whose images lie 10.1 Å apart. There, at one mean-value k-point, away from Γ, VASP relaxed 22 defect structures with PBEsol, and then, with r²SCAN, the best at each charge that the defect held. A relaxation stops, often at its first step in the second functional, once it is predicted to gain under 4 meV more in the first or 8 meV in the second, and that gain is counted. One that runs out of steps may have up to 50 meV left. The size correction (after Kumagai and Oba) uses a static permittivity of 15.7 to 16.2 by axis.", "Only its likeliest places were calculated, so a lower one may have been missed. Only the nearest neighbours are listed, so longer bonds may be left out.", "In our tests on nine oxides of Zn, Cd or main-group metals, DD-RSH-CAM's gap was always wider than the measured one, by 0.7 eV on average. So this gap may be too wide, and levels may lie nearer one edge or both than is given.", "The remaining notes are on the crystal's structure and ground state.", "The gap in r²SCAN is typically 20 to 30% too narrow, by our tests."], "caution": "Some of these results are doubtful; see the notes after them.", "structure": {"cell": {"a": 4.093, "c": 7.172}, "sites": [["La", "2d", "1/3", "2/3", 0.2885], ["O", "2d", "1/3", "2/3", 0.6236], ["Se", "1a", 0, 0, 0]], "relaxed_in": "r²SCAN", "starting_structure": "a measured one from the Crystallography Open Database"}, "values": {"host_band_gap_eV": 3.93, "stable_charges": null, "transition_levels": [{"charges": "+2/0", "above_valence_band_eV": null, "below_conduction_band_eV": null}, {"charges": "0/-2", "above_valence_band_eV": 1.88, "below_conduction_band_eV": 2.05}]}, "ground_state": {"method": "r²SCAN", "program": "our DFT code", "energy_above_hull_meV_per_atom": 0, "magnetic_order": "none"}, "notes_on_the_results": {"notes": ["VASP then ran DD-RSH-CAM on five of the defect's structures and on the perfect cell, with the atoms held. Those are the states that were stable in r²SCAN or might become so, and the hybrid hasn't tested any other charge. The valence-band top is the perfect cell's highest level, moved by r²SCAN's step from its k-point to the true top, and the gap of 3.9 eV is DD-RSH-CAM's by our DFT code. DD-RSH-CAM's share of exact exchange falls from 100% at short range to 19% at long range, which is the inverse of the crystal's electronic permittivity, and is half way between at 0.4 Å.", "As the Fermi level rises through the gap, the defect's charge seems to go from +2 to 0, then −2. (+2/0) isn't settled: at a charge of +1, its electron might trap itself in so polar a crystal, and no distortion that would trap it was calculated. Whatever that state's energy, the charges +2 and 0 cross 1.02 eV above the valence-band top and 2.91 eV below the conduction-band bottom. The charge of 0 may not be stable at all, since the state at a charge of +1 may lie lower. (0/−2) lies 1.88 eV above the valence-band top and 2.05 eV below the conduction-band bottom. It takes more than one electron at once (negative U), and there the charge −1 lies 0.41 eV higher.", "Counting from the valence-band top, the study from r²SCAN's energies, in HSE06's gap of 3.4 eV, has (+2/0) unsettled at 0.73 eV; (0/−1) at 1.37 eV; (−1/−2) at 1.37 eV. That puts (0/−1) 2.02 eV and (−1/−2) 2.01 eV below HSE06's conduction-band bottom. That study's energy at a charge of −1 isn't plain r²SCAN's, whose self-interaction tends to spread a carrier. The trapped hole's energy is taken from its orbital, as calculated in the same structure without that carrier.", "At a charge of −2, it has 6 O at 2.81 Å, 6 La at 2.83 Å and 2 Se at 3.59 Å. At a charge of 0, it has 1 Se at 2.29 Å, and one Se atom has moved 1.1 Å away from it. At a charge of +2, it has 3 Se at 2.42 to 2.54 Å, 1 La at 2.78 Å and 1 O at 2.83 Å.", "With self-interaction taken out, the study in r²SCAN traps a hole 1.37 eV from the valence-band top, at a charge of −1. Methods can differ by half an eV or more on such a carrier, even on one structure.", "Much of the conduction-band bottom lies on La, whose 4f levels r²SCAN misplaces, so the defect's levels are less sure than usual."]}, "run_times": {"this_property": ["Our DFT code, r²SCAN DFPT permittivity and Born charges with their ground state (5 atoms, 196 k-points, further k-points of its own for the field's response): 9 s on 4 vCPUs (Intel Xeon 6975P-C).", "Our DFT code, RPA@r²SCAN dielectric matrix at one q-point with its ground state (5 atoms, 9 k-points, 934 empty bands, 150 eV screening cutoff): 7 s on 16 vCPUs (AMD EPYC).", "Our DFT code, DD-RSH-CAM single point (5 atoms, 144 k-points): 15 s on 16 vCPUs (AMD EPYC).", "Our DFT code, r²SCAN single point (5 atoms, 144 k-points): 4 s on 4 vCPUs (Intel Xeon 6975P-C).", "Our DFT code, HSE06 single point (5 atoms, 144 k-points): 18 s on 16 vCPUs (AMD EPYC).", "Our DFT code, r²SCAN single point with band energies (5 atoms, 196 k-points, bands at 4 k-points): 6 s on 4 vCPUs (Intel Xeon Platinum 8375C).", "Our DFT code, r²SCAN DFPT Γ-point phonons, permittivity and Born charges with their ground state (5 atoms, 196 k-points, further k-points of its own for the field's response): 12 s on 16 vCPUs (AMD EPYC).", "pydefect, finite-size charge corrections, 27 runs: 2 to 4 s each on 4 vCPUs, summing to 61 s.", "Its runs, timed or not, include those on the perfect crystal, and the semilocal search for the defect's structures."]}}